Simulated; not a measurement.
{"film": "amorphous In–Ga–Zn oxide (In:Ga:Zn = 5:1:6)", "defect": "one added H", "method": "Plane-wave PAW DFT in VASP 6.6.1, with the potentials In_d, Ga_d_GW, Zn, O and H, at 450 eV, in a periodic amorphous cell of about 72 metal atoms, made self-consistent at the one k-point (¼, ¼, ¼). Each run begins with a rough one in PBEsol, which in a charged cell gives a BRMIX warning, as it starts from neutral atoms. Every run is a single point at a structure that r²SCAN relaxed in our DFT code, in a cell that a learned potential had quenched. A defect's structure is a minimum from a search about one site. It needn't be the lowest there, nor its charge the stable one. The cell has one defect for about 100 O, and a uniform background cancels any charge. Its O are matched to the perfect film's by the least movement, which also names any vacant site, and a distance from the defect is from the nearest of that site and its H. The O K edge is the absorption of X-rays by one O's 1s electron, in the dipole approximation, as the mean of three polarisations. The cell is made self-consistent, without spin, with a whole 1s electron or half of one taken from that O and from the cell, in the meta-GGA r²SCAN or LAK. With that density held, the empty levels are found at four special k-points. A line's energy is its level, plus the cost in total energy of the whole hole in the same functional, plus one constant for each method, which puts crystalline ZnO's highest peak at 537.6 eV, the median of seven published spectra, which span 1.1 eV. Lines are Gaussians, 1 eV wide at half height, and there are no vibrations or excitations of a second electron. Everything is for 528 to 548 eV. The edge is where the cross-section first reaches 0.25 Mb, the mean energy is weighted by it, and a peak is a maximum that stands out by 3% of the highest. An initial-state shift is the depth of r²SCAN's 1s level with no hole, less the mean in the perfect cell. For that, the levels of the half of the atoms that lie furthest from the defect are aligned with the perfect cell's. The O is the hydroxyl's, or at a vacancy the one within 4 Å whose level the vacancy changes most, up or down. It's compared with the O at the same site of the perfect film. A film's spectrum would be the mean over all its O. The initial-state shifts aren't corrected for the charged defect's periodic images or background. In, Ga and Zn count as bonded to O within 2.65, 2.35 and 2.5 Å, and to H within 2.45, 2.2 and 2.25, and H to O within 1.3. Sites with no such form, which can be most of them, give no value. Two sites that lead to one form count once, and a quantity is over those that have it in all its methods.", "film's_making": "The film is modelled by 7 cubic, periodic and stoichiometric cells of 162 atoms, with no surface and no hydrogen of their own. A learned potential cooled each from a melt, at 10 K/ps from 1,900 to 700 K, at no pressure. 1 more of this film's cells was dropped for beginning to crystallise. r²SCAN relaxed the cells to zero pressure, though a cube keeps a shear stress of about 1 GPa, and aged them: it put a vacancy (neutral, and +2) or a proton at each O, or a hydride beside each metal atom, relaxed, undid that and relaxed again, and kept any form that was over 0.04 eV lower with no O–O or metal–metal bond. A wider search can still find lower ones. A sputtered or ALD film isn't made so, and its structure may differ.", "known_errors": "At three sites in r²SCAN with a whole hole, a 3×3×3 mesh in place of the four k-points changed the cross-section by 1% on average, and moved the edge and peaks by at most 0.1 eV, though a faint peak can come or go. No larger cell was tried, and no second code has repeated a spectrum.", "lab_check": "Six measured peaks of crystalline β-Ga₂O₃, In₂O₃ and Mg(OH)₂ were compared with our nearest ones. On the scale that we had fixed beforehand, from the highest peaks of ZnO and MgO, r²SCAN's with a whole hole were 1.0 eV off on average, or 30% of the peaks' spacing, which misses our bar of 15%. That matched different peaks of MgO, so after seeing the spectra we set the scale here on ZnO alone. On it the miss is 0.5 eV (15%) with a whole hole in either functional, which is no fresh test. Half a hole does as well on the oxides, but gives no separate first peak in the hydroxide. The heights weren't checked, and we found no measured spectrum of a film like these or of a defect.", "summary_of": "O K edges", "density_g/cm³": 6.14, "cells": 7, "the change from the perfect film in the edge of a hydroxyl's O at charge +1, in eV": {"values": 30, "how_many_of_those_are_of_a_form_that": {"leaves a lasting rearrangement of the film": 6, "lies over another that a wider search found at its site": 3, "relaxes to another structure in HSE06": 1}, "mean": {"r²SCAN, whole hole": 1.87, "r²SCAN, half a hole": 2.1, "LAK, whole hole": 1.95}, "standard_deviation": {"r²SCAN, whole hole": 0.34, "r²SCAN, half a hole": 0.38, "LAK, whole hole": 0.34}, "least": {"r²SCAN, whole hole": 0.89, "r²SCAN, half a hole": 1.05, "LAK, whole hole": 1.01}, "most": {"r²SCAN, whole hole": 2.51, "r²SCAN, half a hole": 2.72, "LAK, whole hole": 2.55}, "mean_by_the_atom's_neighbours,_or_for_a_hydroxyl's_H_by_its_O's": {"In2Zn (11 values)": {"r²SCAN, whole hole": 1.86, "r²SCAN, half a hole": 2.1, "LAK, whole hole": 1.91}, "In3 (7 values)": {"r²SCAN, whole hole": 2.0, "r²SCAN, half a hole": 2.13, "LAK, whole hole": 2.08}, "InZn2 (8 values)": {"r²SCAN, whole hole": 1.85, "r²SCAN, half a hole": 2.11, "LAK, whole hole": 1.93}}}, "the change from the perfect film in the mean energy of a hydroxyl's O at charge +1, in eV": {"values": 30, "how_many_of_those_are_of_a_form_that": {"leaves a lasting rearrangement of the film": 6, "lies over another that a wider search found at its site": 3, "relaxes to another structure in HSE06": 1}, "mean": {"r²SCAN, whole hole": 0.94, "r²SCAN, half a hole": 1.44, "LAK, whole hole": 0.96}, "standard_deviation": {"r²SCAN, whole hole": 0.22, "r²SCAN, half a hole": 0.23, "LAK, whole hole": 0.23}, "least": {"r²SCAN, whole hole": 0.62, "r²SCAN, half a hole": 1.08, "LAK, whole hole": 0.62}, "most": {"r²SCAN, whole hole": 1.57, "r²SCAN, half a hole": 2.04, "LAK, whole hole": 1.61}, "mean_by_the_atom's_neighbours,_or_for_a_hydroxyl's_H_by_its_O's": {"In2Zn (11 values)": {"r²SCAN, whole hole": 0.92, "r²SCAN, half a hole": 1.42, "LAK, whole hole": 0.93}, "In3 (7 values)": {"r²SCAN, whole hole": 1.07, "r²SCAN, half a hole": 1.58, "LAK, whole hole": 1.08}, "InZn2 (8 values)": {"r²SCAN, whole hole": 0.93, "r²SCAN, half a hole": 1.41, "LAK, whole hole": 0.96}}}, "the edge of a hydroxyl's O at charge +1, in eV": {"values": 30, "how_many_of_those_are_of_a_form_that": {"leaves a lasting rearrangement of the film": 6, "lies over another that a wider search found at its site": 3, "relaxes to another structure in HSE06": 1}, "mean": {"r²SCAN, whole hole": 533.25, "r²SCAN, half a hole": 533.3, "LAK, whole hole": 533.28}, "standard_deviation": {"r²SCAN, whole hole": 0.41, "r²SCAN, half a hole": 0.48, "LAK, whole hole": 0.42}, "least": {"r²SCAN, whole hole": 532.5, "r²SCAN, half a hole": 532.36, "LAK, whole hole": 532.49}, "most": {"r²SCAN, whole hole": 533.92, "r²SCAN, half a hole": 534.36, "LAK, whole hole": 533.98}, "mean_by_the_atom's_neighbours,_or_for_a_hydroxyl's_H_by_its_O's": {"In2Zn (11 values)": {"r²SCAN, whole hole": 533.16, "r²SCAN, half a hole": 533.23, "LAK, whole hole": 533.17}, "In3 (7 values)": {"r²SCAN, whole hole": 533.24, "r²SCAN, half a hole": 533.2, "LAK, whole hole": 533.3}, "InZn2 (8 values)": {"r²SCAN, whole hole": 533.4, "r²SCAN, half a hole": 533.48, "LAK, whole hole": 533.41}}}, "the mean energy of a hydroxyl's O at charge +1, in eV": {"values": 30, "how_many_of_those_are_of_a_form_that": {"leaves a lasting rearrangement of the film": 6, "lies over another that a wider search found at its site": 3, "relaxes to another structure in HSE06": 1}, "mean": {"r²SCAN, whole hole": 539.24, "r²SCAN, half a hole": 539.87, "LAK, whole hole": 539.23}, "standard_deviation": {"r²SCAN, whole hole": 0.25, "r²SCAN, half a hole": 0.25, "LAK, whole hole": 0.27}, "least": {"r²SCAN, whole hole": 538.64, "r²SCAN, half a hole": 539.33, "LAK, whole hole": 538.59}, "most": {"r²SCAN, whole hole": 539.67, "r²SCAN, half a hole": 540.36, "LAK, whole hole": 539.72}, "mean_by_the_atom's_neighbours,_or_for_a_hydroxyl's_H_by_its_O's": {"In2Zn (11 values)": {"r²SCAN, whole hole": 539.21, "r²SCAN, half a hole": 539.83, "LAK, whole hole": 539.2}, "In3 (7 values)": {"r²SCAN, whole hole": 539.26, "r²SCAN, half a hole": 539.85, "LAK, whole hole": 539.25}, "InZn2 (8 values)": {"r²SCAN, whole hole": 539.32, "r²SCAN, half a hole": 539.98, "LAK, whole hole": 539.3}}}}